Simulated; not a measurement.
{"formula": "YIr3", "space_group": "R-3m", "property": "surface energy and work function", "of": {"face": "(1 0 -1 1)", "termination": "half a plane of Y, with Ir at 0.38 Å beneath it as cut"}, "method": {"name": "r²SCAN on a slab", "program": "dft", "known_error": "In our r²SCAN tests, work functions were 0.2 eV too low on average and up to 0.7 (37 faces of 16 crystals), and five elements' mean surface energies within 21% of measurement; compounds' are untested."}, "notes": ["The surface stress is rough: in our test on one face of a metal, it went from 0.8 to 1.9 N/m with the mesh and the thickness.", "The cut leaves half of one plane on each side, and a face that ends in a whole plane can have very different values.", "The slab is bare and stoichiometric. A learned potential (PET-OMat) chose its cut and starting positions, from which r²SCAN relaxed it, with its middle held. A reconstruction may have been missed, and no other thickness was tried.", "The values leave out spin–orbit coupling.", "The remaining notes are on the crystal's structure and ground state.", "A real form can lie above another if it is made at high pressure or temperature. DFT can also misrank two forms, as r²SCAN puts rutile above anatase, and hcp Co above bcc."], "caution": "The crystal's structure or ground state is in some doubt; see the notes after the results.", "structure": {"cell": {"a": 5.276, "c": 26.2}, "sites": [["Y", "3a", 0, 0, 0], ["Y", "6c", 0, 0, 0.1391], ["Ir", "3b", 0, 0, 0.5], ["Ir", "6c", 0, 0, 0.3325], ["Ir", "18h", 0.1658, 0.8342, 0.4151]], "relaxed_in": "r²SCAN", "starting_structure": "a calculated one from the Materials Project", "slab": {"atoms": 72, "thickness_A": 13.5, "surface_cell": {"a": 5.28, "b": 17.73, "gamma": 90.0}}}, "values": {"surface_energy_J_per_m2": 2.13, "work_function_eV": 3.4, "tensile_surface_stress_averaged_over_directions_N_per_m": 3.1, "outer_atoms_move_out_from_slab_middle_A": {"Y": -0.42}}, "ground_state": {"method": "r²SCAN", "program": "dft", "energy_above_hull_meV_per_atom": 12, "magnetic_order": "none"}, "notes_on_the_results": {"notes": ["The cut breaks 36.3 Y–Ir (3.04 to 3.40 Å), 15.0 Ir–Ir (2.61 to 3.05 Å) and 6.4 Y–Y (3.37 to 3.64 Å) bonds per nm², for the two new faces together.", "Another cut of this face gives 2.13 J/m², as the mean of its two sides.", "The remaining notes are on the crystal's structure and ground state.", "Another structure of this formula, one built by analogy with a form of YRh₃, in space group P6_3/mmc, lies 8 meV per atom below the crystal."]}, "run_times": {"this_property": ["The learned potential PET-OMat, first guess at the structure, which DFT may not use (12 atoms): 12 s on 4 vCPUs (Intel Xeon).", "The learned potential PET-OMat, screening and relaxations of candidate slabs, 3 runs (at most 112 atoms): from 71 s (1 face) to 7.9 min (13 faces) on 16 vCPUs, summing to 11 min.", "r²SCAN relaxation in a fixed cell (24 atoms, 49 k-points, cell with vacuum, 4 steps): 64 s on 4 vCPUs (Intel Xeon 6975P-C).", "r²SCAN relaxation in a fixed cell, 4 runs (cell with vacuum): from 54 s (48 atoms, 28 k-points, 6 steps) to 3.9 min (72 atoms, 21 k-points, 6 steps) on 16 vCPUs, summing to 6.7 min.", "r²SCAN single point, 7 runs: from 1.7 min (24 atoms, 121 k-points, cell with vacuum) to 9.1 min (24 atoms, 660 k-points) on 4 vCPUs, summing to 30 min.", "r²SCAN single point, 3 runs: from 64 s (12 atoms, 990 k-points) to 4.0 min (36 atoms, 66 k-points, cell with vacuum) on 16 vCPUs (Intel Xeon), summing to 8.5 min.", "Together these used 9.0 vCPU-hours.", "These runs were for 5 cuts of its faces together."]}}